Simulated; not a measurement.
{"formula": "K2PtCl6", "space_group": "Fm-3m", "property": "point defect", "of": {"defect": "Na on K's site"}, "method": {"name": "r²SCAN+rVV10 supercell at one k-point, searched from several starting structures in PBEsol, corrected for its size, and set against HSE06's band edges", "program": "VASP 6.6.1, with our DFT code for the band edges and the permittivity, and pydefect 0.10.1 for the correction"}, "notes": ["Charges from +2 to −2 were calculated, in a supercell of 54 atoms whose images lie 11.8 Å apart. There, at one mean-value k-point, away from Γ, VASP relaxed 16 defect structures with PBEsol, and then, with r²SCAN+rVV10, the best at each charge that the defect held. A relaxation stops, often at its first step in the second functional, once it is predicted to gain under 4 meV more in the first or 8 meV in the second, and that gain is counted. One that runs out of steps may have up to 50 meV left. The size correction (after Kumagai and Oba) uses a static permittivity of 6.7.", "An electron that might trap itself beside it wasn't sought. Only the nearest neighbours are listed, so longer bonds may be left out. In such a compound of Pt, HSE06's gap may be too wide as well as too narrow, and the levels' depths err with it. The edges' error also passes into the formation energies of charged states, and of those with a shallow or localised carrier.", "The remaining notes are on the crystal's structure and ground state.", "In our tests on compounds of Rh, Ir, Pd, Pt or Au with oxygen or a halogen, the gap in r²SCAN+rVV10 was typically 30 to 50% narrower than HSE06's, which may itself be too wide.", "With spin–orbit coupling a gap in r²SCAN+rVV10 is usually too narrow, so it needn't be nearer the real one than the gap without."], "caution": "Some of these results are doubtful; see the notes after them.", "values": {"host_band_gap_eV": 3.07, "stable_charges": [0], "transition_levels": [], "formation_energy_with_fermi_level_at_valence_band_top_eV": {"0": 0.66}, "formation_energy_with_fermi_level_in_mid_gap_eV": 0.66, "growth_for_these_energies": {"chemical_potentials_from_elements_at_0_K_eV": {"Na": -3.16, "K": -3.44}, "in_equilibrium_with": ["elemental Pt", "solid KCl from the Materials Project", "solid NaCl from the Materials Project"]}}, "structure": {"cell": {"a": 9.661}, "sites": [["K", "8c", 0.25, 0.25, 0.25], ["Pt", "4a", 0, 0, 0], ["Cl", "24e", 0.2407, 0, 0]], "relaxed_in": "r²SCAN+rVV10", "starting_structure": "a measured one from the Crystallography Open Database"}, "ground_state": {"method": "r²SCAN+rVV10", "program": "our DFT code", "energy_above_hull_meV_per_atom": 0, "magnetic_order": "none"}, "notes_on_the_results": {"notes": ["Aligned by the mean electrostatic potential, HSE06's valence-band top lies 0.73 eV below r²SCAN+rVV10's, and its conduction-band bottom 0.40 eV above r²SCAN+rVV10's, whose gap is 1.93 eV with the supercell's settings. These values leave out spin–orbit coupling, which narrows the ground state's gap by 0.13 eV. Unless it is said below, a deep level stays put while those edges move, so its depth changes by that edge's shift.", "At a charge of 0, it has 8 Cl at 2.95 to 3.49 Å, where K had 12 Cl at 3.42 Å (of which 4 Cl are now 3.88 Å away), and lies 0.6 Å off the site. At a charge of +1 the defect has the localised hole. 35% of its orbital is on one Pt, with 34% in all on three Cl nearby. The Pt's 6 bonds to Cl, of 2.33 Å, change by between −0.04 and +0.01 Å. Farther out, one Na at 3.82 Å moves most, by 1.12 Å.", "By these energies the crystal can't form from Cl₂ at 1000 K and 1 bar (−1.20 eV for Cl), so the growth that needs the least of that gas is taken, whether or not it is the best.", "The following capture's numbers are only for information, and aren't settled, since the energy of one of its two charges isn't. At a charge of +1 the defect can capture an electron from the conduction-band bottom, which frees 2.73 eV. The atoms then move, by 6.3 amu^½ Å in mass-weighted distance, and give 0.39 eV to phonons, so the emission peaks at 2.34 eV. Of that relaxation, 0.25 eV is the correction for the cell's size, mostly for the ions' polarisation beyond it. The motion and its forces are only those within the cell. By the forces that set off that motion, the phonons' mean energy is 20 meV, and so the Huang–Rhys factor is 20. That makes the band 0.21 eV wide at half its height in the cold, and 0.34 eV at 300 K. The two states' parabolas cross 3.5 eV up, which is the classical barrier to capture without light. Any error in HSE06's gap passes into these energies.", "A hole traps itself beside it by 0.33 eV, and in the perfect crystal by perhaps 0.23 eV, so the defect hardly binds it, and the energy and levels at a charge of +1 aren't counted.", "These numbers aren't settled, and are only for information. With the Fermi level at the valence-band top, the formation energy came out at 0.33 eV at a charge of +1. A localised carrier's energy is from an orbital of the distorted cell without it, and moves with its band edge from r²SCAN to HSE06. Counted from the valence-band top, the runs put the level (+1/0) at 0.33 eV.", "The remaining notes are on the crystal's structure and ground state.", "An estimate puts this formula's other structure higher. It rests on a stored DFT result in our DFT code's r²SCAN, shifted by a fit to the scale of our DFT code's r²SCAN+rVV10. Only the shift depends on a structure that a learned potential relaxed."], "on_the_method": {"known_error": "This sort of defect wasn't checked systematically, but donors' levels deeper than 0.1 eV were 0.4 eV from measured ones on average, and anion vacancies' 0.6 eV; formation energies were 0.5 eV off for Schottky and Frenkel pairs, nearly all in halides, and a like calculation of neutral oxygen vacancies was 0.8 eV off."}}, "run_times": {"this_property": ["Our DFT code, r²SCAN single point, 2 runs (9 atoms): 4 s (4×4×4 k-mesh) and 6 s (6×6×6 k-mesh) on 4 vCPUs (AMD EPYC).", "Our DFT code, r²SCAN single point with band energies, 2 runs (9 atoms, 4×4×4 k-mesh): 5 s (bands at 20 k-points) and 6 s (bands at 3 k-points) on 4 vCPUs (AMD EPYC).", "Our DFT code, HSE06 single point (9 atoms, 4×4×4 k-mesh): 14 s on 16 vCPUs (Intel Xeon).", "Our DFT code, r²SCAN single point with band energies (9 atoms, 5×5×5 k-mesh, bands at 4 k-points): 5 s on 4 vCPUs (Intel Xeon).", "Our DFT code, r²SCAN DFPT Γ-point phonons, permittivity and Born charges with their ground state (9 atoms, 4×4×4 k-mesh, further k-points of its own for the field's response): 19 s on 16 vCPUs (Intel Xeon).", "pydefect, finite-size charge corrections, 21 runs: 2 to 5 s each on 4 vCPUs, summing to 54 s.", "Its runs, timed or not, include those on the perfect crystal, and any on an element, but not those behind its hull of competing phases."]}}